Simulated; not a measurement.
{"formula": "Hf4RhCu3", "space_group": "Pmmm", "property": "plasma frequency and Fermi velocity", "method": {"name": "r²SCAN", "program": "The DFT code and BoltzTraP2 26.3.1", "known_error": "In our tests on 28 metals, its plasma frequencies missed the measured ones by 13% in the median and were mostly too high, most of all in the magnets Fe and FeSn, at 1.7 and 2.6 times the measured."}, "notes": ["BoltzTraP2 interpolated the bands from 2436 irreducible k-points. The sums over the Fermi surface are at 300 K, without spin–orbit coupling. The plasma frequency is Drude's, unscreened. All electrons are taken to have one mean free path λ, which isn't calculated. Correlations that make electrons heavier are left out.", "These are the figures of the magnetic order that is given, and can change much with that order."], "caution": "The crystal's structure or ground state is in some doubt; see the notes after the results.", "structure": {"cell": {"a": 3.268, "b": 4.544, "c": 9.066}, "sites": [["Hf", "1a", 0, 0, 0], ["Hf", "1c", 0, 0, 0.5], ["Hf", "2r", 0, 0.5, 0.2503], ["Rh", "1f", 0.5, 0.5, 0], ["Cu", "1h", 0.5, 0.5, 0.5], ["Cu", "2s", 0.5, 0, 0.2541]], "relaxed_in": "r²SCAN", "starting_structure": "a calculated one from the Alexandria database"}, "values": {"plasma_frequency_eV": 3.49, "rms_fermi_velocity_1e5_m_per_s": 3.02, "resistivity_times_mean_free_path_1e-16_ohm_m2": 13.4, "lowest_plasma_frequency_eV": 2.27, "highest_plasma_frequency_eV": 4.3, "resistivity_times_mean_free_path_along_best_axis_1e-16_ohm_m2": 8.88, "resistivity_times_mean_free_path_along_worst_axis_1e-16_ohm_m2": 31.0}, "ground_state": {"method": "r²SCAN", "program": "dft", "energy_above_hull_meV_per_atom": 65, "magnetic_order": "antiferromagnetic", "kind_of_order_is_decided_in_this_method": false}, "notes_on_the_results": {"notes": ["The plasma frequency is 4.30 eV along a, 3.59 along b and 2.27 along c, with a root mean square of 3.49. On their own k-mesh, these sums have 0.86 states per eV and atom at the Fermi level.", "The resistivity times λ is 8.88 × 10⁻¹⁶ Ω m² along a, 12.6 along b and 31.0 along c, with a harmonic mean of 13.4.", "The remaining notes are on the crystal's structure and ground state.", "The magnetic order is undecided, since the lowest states are too close to rank with confidence. DFT often gives a metal weak moments that the real one lacks, so this one's may not be real."]}, "run_times": {"this_property": ["r²SCAN single point with band energies, 19 runs (16 atoms, 308 k-points, spin-polarised): from 49 s (bands at 66 k-points) to 4.2 min (bands at 192 k-points) on 16 vCPUs, summing to 37 min.", "BoltzTraP2, band interpolation and Boltzmann transport, 5 runs (16 atoms, 28 bands): from 8 s (66 irreducible k-points) to 71 s (2,436 irreducible k-points) on 4 vCPUs (AMD EPYC), summing to 2.0 min.", "Together these used 10 vCPU-hours."]}}